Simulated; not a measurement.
{"formula": "C20H20MnN2O8", "space_group": "P-1", "property": "phonon spectrum", "method": {"name": "harmonic phonons by finite displacements in r²SCAN+rVV10", "program": "The DFT code for the forces and phonopy 4.13 for the interpolation, with our own scripts for the force constants and sums", "known_error": "In our tests of r²SCAN on magnetic insulators, mostly with a U, the highest optical frequency at Γ, without any longitudinal shift, was typically 1% from the measured one and at worst 35% (17 crystals), and the entropy, which lacks the spins' part, up to 22% too low (4)."}, "notes": ["The force constants are from frozen waves at 8 distinct wavevectors, on a superlattice that is at least 11 Å across.", "The LO–TO splitting is from Born charges and ε∞ found by perturbation theory with PBEsol+U, on the crystal as relaxed in PBEsol+U, with a U of 3.9 eV on Mn, so the longitudinal modes and the highest frequency are less sure than the rest.", "The optical frequencies at Γ are without the shift of the longitudinal modes.", "The sums over the modes are given whether or not the crystal survives to each temperature, and leave out anharmonicity, thermal expansion and the spins' part.", "An instability between the calculated wavevectors could be missed, as could a weak one to a uniform strain.", "The Debye temperature is that of a Debye spectrum with the same mean frequency, and can lie far from the usual one, which rests on the sound waves.", "The dispersion's lines are in the reciprocal axes of the conventional cell, and run from Γ up to the wave that doubles the primitive cell. A point with * is interpolated, which is least sure for the lowest branches, and can make a real mode imaginary. At ζ = 0 the longitudinal modes have their shift for that direction. Only the lowest and the highest modes are listed, and … stands for the rest.", "Wavevectors q are in the reciprocal axes of the conventional cell.", "The remaining notes are on the crystal's structure and ground state.", "Without a U, the gap in r²SCAN+rVV10 of a compound with moments on an open d shell can be several times too narrow.", "r²SCAN+rVV10 can choose the wrong magnetic order, or give one to a crystal that really has none."], "caution": "Some of these results are doubtful; see the notes after them.", "structure": {"cell": {"a": 5.614, "b": 8.001, "c": 10.763, "alpha": 105.32, "beta": 96.96, "gamma": 98.8}, "sites": [["N", "2i", 0.0079, 0.2003, 0.1924], ["H", "2i", 0.1299, 0.7722, 0.3898], ["H", "2i", 0.1298, 0.9862, 0.6017], ["H", "2i", 0.2391, 0.5599, 0.2543], ["H", "2i", 0.265, 0.2445, 0.9419], ["H", "2i", 0.3107, 0.727, 0.8738], ["H", "2i", 0.3255, 0.5141, 0.6672], ["H", "2i", 0.3266, 0.1478, 0.2776], ["H", "2i", 0.3378, 0.3519, 0.4937], ["H", "2i", 0.3884, 0.5445, 0.117], ["H", "2i", 0.47, 0.1273, 0.9318], ["Mn", "1a", 0, 0, 0], ["C", "2i", 0.0026, 0.4382, 0.4359], ["C", "2i", 0.1302, 0.7159, 0.13], ["C", "2i", 0.1697, 0.706, 0.79], ["C", "2i", 0.1784, 0.5872, 0.6718], ["C", "2i", 0.1851, 0.2255, 0.2945], ["C", "2i", 0.1895, 0.3413, 0.4161], ["C", "2i", 0.2937, 0.8699, 0.4373], ["C", "2i", 0.292, 0.9909, 0.5565], ["C", "2i", 0.3229, 0.6354, 0.1945], ["C", "2i", 0.4957, 0.122, 0.6195], ["O", "2i", 0.0859, 0.3633, 0.8921], ["O", "2i", 0.209, 0.8574, 0.102], ["O", "2i", 0.3394, 0.1595, 0.9804], ["O", "2i", 0.4675, 0.2385, 0.7325]], "relaxed_in": "r²SCAN+rVV10", "starting_structure": "a measured one from the Crystallography Open Database"}, "values": {"has_imaginary_modes": null, "highest_frequency_cm-1": 3507, "optical_frequencies_at_gamma_cm-1": [41, 71, 76, 81, 82, 88, 99, 114, 121, 125, 126, 131, 136, 142, 144, 154, 160, 161, 163, 172, 176, 203, 210, 224, 234, 254, 260, 271, 283, 313, 338, 339, 357, 372, 372, 389, 403, 412, 429, 430, 445, 455, 493, 525, 559, 576, 588, 590, 593, 632, 638, 643, 655, 673, 687, 715, 722, 732, 737, 744, 748, 754, 763, 786, 810, 838, 839, 843, 855, 865, 892, 908, 908, 940, 970, 986, 989, 991, 1001, 1010, 1014, 1019, 1025, 1031, 1035, 1036, 1062, 1063, 1067, 1079, 1103, 1118, 1130, 1154, 1182, 1219, 1239, 1244, 1264, 1265, 1287, 1296, 1307, 1309, 1325, 1339, 1344, 1359, 1365, 1367, 1398, 1402, 1442, 1448, 1452, 1469, 1469, 1517, 1524, 1548, 1563, 1598, 1599, 1604, 1611, 1636, 1638, 1645, 1656, 1666, 3020, 3032, 3045, 3045, 3098, 3099, 3169, 3169, 3174, 3177, 3184, 3185, 3186, 3187, 3193, 3193, 3209, 3210, 3486, 3490], "highest_longitudinal_frequency_at_gamma_cm-1": 3504, "frequencies_at_zone_boundary_cm-1": {"q = (0, 1/2, 1/2)": [22, 33, 45, 47, 54, 71, 78, 86, 92, 103, 107, 114, 117, 124, 132, 139, 139, 152, 152, 159, 161, 164, 172, 184, 203, 212, 217, 233, 256, 261, 271, 292, 308, 341, 343, 349, 372, 377, 389, 402, 412, 429, 431, 447, 456, 492, 525, 560, 576, 588, 591, 592, 633, 638, 645, 655, 673, 687, 716, 722, 735, 744, 746, 749, 753, 760, 786, 813, 840, 842, 844, 856, 865, 892, 907, 909, 940, 969, 987, 989, 994, 996, 1011, 1014, 1019, 1025, 1030, 1035, 1036, 1062, 1064, 1067, 1079, 1104, 1118, 1130, 1154, 1182, 1221, 1236, 1247, 1264, 1266, 1288, 1296, 1306, 1310, 1325, 1340, 1344, 1359, 1365, 1367, 1399, 1410, 1445, 1446, 1451, 1468, 1470, 1518, 1524, 1548, 1564, 1597, 1605, 1606, 1612, 1636, 1637, 1647, 1659, 1664, 3027, 3037, 3045, 3045, 3098, 3099, 3169, 3169, 3174, 3177, 3185, 3185, 3186, 3187, 3193, 3193, 3209, 3210, 3487, 3490], "q = (0, 0, 1/2)": [30, 32, 46, 54, 67, 69, 86, 90, 94, 98, 106, 122, 126, 129, 134, 136, 142, 152, 154, 154, 162, 163, 176, 183, 187, 207, 220, 228, 246, 263, 271, 286, 308, 341, 345, 354, 372, 379, 388, 402, 412, 430, 432, 445, 457, 493, 525, 560, 575, 589, 589, 592, 632, 640, 646, 655, 671, 689, 715, 722, 729, 743, 747, 747, 749, 765, 787, 812, 838, 839, 843, 856, 865, 891, 907, 910, 940, 970, 986, 989, 994, 1001, 1010, 1013, 1019, 1025, 1032, 1033, 1036, 1063, 1063, 1070, 1079, 1104, 1119, 1130, 1154, 1182, 1223, 1241, 1244, 1264, 1270, 1287, 1296, 1307, 1310, 1325, 1336, 1346, 1359, 1365, 1367, 1401, 1401, 1443, 1448, 1452, 1467, 1471, 1517, 1529, 1548, 1564, 1591, 1604, 1606, 1611, 1636, 1640, 1643, 1659, 1666, 3025, 3032, 3045, 3045, 3098, 3099, 3169, 3169, 3174, 3177, 3184, 3185, 3187, 3187, 3193, 3193, 3209, 3210, 3486, 3492], "q = (1/2, 1/2, 0)": [36, 54, 55, 68, 68, 76, 78, 89, 96, 98, 108, 111, 116, 127, 128, 130, 133, 144, 148, 149, 158, 158, 188, 188, 192, 195, 217, 226, 252, 267, 282, 292, 306, 340, 349, 350, 373, 378, 385, 396, 413, 430, 431, 446, 462, 496, 536, 562, 579, 589, 590, 594, 632, 644, 644, 659, 675, 686, 718, 722, 729, 733, 742, 751, 755, 762, 786, 821, 824, 843, 850, 856, 867, 876, 909, 910, 948, 962, 988, 992, 997, 999, 1009, 1009, 1021, 1024, 1032, 1034, 1037, 1061, 1063, 1069, 1079, 1104, 1119, 1131, 1154, 1184, 1216, 1236, 1244, 1265, 1265, 1282, 1297, 1306, 1310, 1323, 1340, 1345, 1358, 1365, 1367, 1400, 1402, 1443, 1444, 1451, 1467, 1470, 1517, 1526, 1549, 1564, 1598, 1609, 1621, 1621, 1636, 1637, 1644, 1651, 1668, 3022, 3044, 3044, 3048, 3098, 3099, 3169, 3169, 3174, 3178, 3184, 3186, 3186, 3187, 3192, 3193, 3208, 3210, 3494, 3503], "q = (0, 1/2, 0)": [36, 49, 51, 60, 65, 76, 86, 88, 92, 101, 106, 117, 119, 122, 131, 139, 146, 147, 152, 153, 163, 167, 174, 178, 185, 208, 227, 228, 255, 255, 273, 278, 314, 340, 341, 358, 372, 379, 389, 402, 411, 430, 431, 447, 457, 494, 525, 558, 576, 589, 589, 593, 633, 639, 645, 655, 671, 690, 716, 722, 738, 742, 744, 747, 752, 762, 787, 814, 839, 841, 844, 856, 865, 890, 908, 909, 940, 969, 986, 989, 995, 997, 1011, 1014, 1019, 1025, 1032, 1033, 1036, 1062, 1064, 1069, 1079, 1103, 1118, 1130, 1154, 1182, 1220, 1235, 1251, 1264, 1269, 1286, 1296, 1306, 1309, 1325, 1336, 1347, 1359, 1365, 1367, 1400, 1406, 1445, 1446, 1452, 1467, 1471, 1517, 1525, 1548, 1563, 1598, 1601, 1611, 1611, 1636, 1638, 1645, 1659, 1666, 3026, 3033, 3045, 3045, 3098, 3099, 3169, 3169, 3174, 3177, 3185, 3185, 3186, 3187, 3193, 3193, 3209, 3210, 3486, 3490], "q = (1/2, 0, 0)": [36, 44, 53, 56, 68, 78, 86, 88, 92, 94, 94, 103, 105, 119, 119, 132, 135, 142, 148, 160, 163, 181, 183, 189, 189, 210, 216, 229, 260, 266, 282, 289, 305, 340, 344, 349, 373, 375, 385, 396, 412, 430, 432, 448, 459, 497, 536, 561, 580, 590, 590, 595, 632, 645, 646, 658, 671, 690, 721, 722, 731, 732, 743, 751, 751, 764, 785, 818, 825, 843, 850, 856, 867, 876, 906, 913, 948, 961, 986, 992, 996, 1001, 1007, 1010, 1021, 1025, 1034, 1035, 1036, 1059, 1065, 1070, 1079, 1105, 1119, 1131, 1154, 1184, 1216, 1233, 1244, 1266, 1269, 1280, 1297, 1306, 1310, 1323, 1338, 1347, 1358, 1365, 1368, 1398, 1400, 1443, 1445, 1451, 1468, 1469, 1517, 1526, 1549, 1563, 1599, 1609, 1617, 1625, 1636, 1637, 1645, 1659, 1659, 3031, 3034, 3044, 3045, 3098, 3099, 3169, 3169, 3174, 3178, 3185, 3185, 3186, 3187, 3192, 3193, 3208, 3210, 3492, 3507], "q = (1/2, 1/2, 1/2)": [37, 48, 58, 61, 65, 73, 80, 86, 89, 96, 100, 104, 116, 117, 130, 132, 133, 136, 143, 156, 163, 170, 178, 184, 201, 209, 222, 232, 259, 265, 284, 287, 304, 335, 345, 358, 373, 373, 384, 397, 411, 430, 430, 446, 460, 496, 536, 562, 578, 588, 591, 595, 634, 636, 652, 659, 671, 692, 716, 723, 729, 740, 741, 747, 751, 764, 785, 821, 825, 842, 850, 856, 867, 876, 909, 910, 948, 962, 986, 994, 996, 999, 1007, 1011, 1021, 1025, 1032, 1035, 1037, 1062, 1062, 1069, 1079, 1105, 1119, 1131, 1154, 1184, 1216, 1235, 1242, 1266, 1268, 1281, 1297, 1306, 1310, 1323, 1337, 1348, 1358, 1365, 1368, 1400, 1402, 1442, 1444, 1451, 1468, 1469, 1517, 1526, 1549, 1564, 1598, 1609, 1621, 1621, 1636, 1637, 1643, 1654, 1666, 3023, 3043, 3044, 3047, 3098, 3099, 3169, 3169, 3174, 3178, 3184, 3185, 3186, 3187, 3192, 3193, 3209, 3210, 3494, 3504], "q = (1/2, 0, 1/2)": [39, 48, 57, 64, 69, 73, 81, 87, 89, 102, 108, 116, 122, 126, 127, 132, 134, 141, 145, 153, 159, 161, 167, 187, 196, 202, 225, 225, 252, 268, 284, 284, 306, 337, 346, 355, 373, 379, 385, 397, 411, 429, 432, 447, 461, 496, 536, 562, 579, 588, 593, 595, 632, 642, 643, 662, 673, 687, 714, 723, 730, 739, 742, 743, 752, 767, 787, 818, 824, 843, 850, 856, 867, 875, 906, 912, 948, 961, 988, 991, 996, 1001, 1009, 1009, 1022, 1024, 1032, 1035, 1036, 1060, 1065, 1069, 1079, 1104, 1119, 1131, 1154, 1184, 1216, 1233, 1247, 1264, 1265, 1283, 1297, 1306, 1310, 1323, 1340, 1345, 1358, 1364, 1368, 1398, 1400, 1443, 1444, 1451, 1467, 1470, 1518, 1526, 1549, 1564, 1596, 1609, 1617, 1627, 1636, 1637, 1643, 1657, 1661, 3032, 3033, 3044, 3046, 3098, 3099, 3169, 3169, 3174, 3178, 3184, 3185, 3186, 3186, 3192, 3193, 3208, 3210, 3492, 3507]}, "dispersion_cm-1": {"(ζ, 0, 0)": {"ζ = 0": [0, 0, 0, 41, 71, 76, 81, 83, 88, 100, 114, 121, 125, 126, 131, 136, 142, "…", 3193, 3209, 3210, 3486, 3501], "ζ = 1/4*": [29, 34, 44, 56, 58, 70, 79, 88, 89, 102, 105, 107, 114, 123, 129, "…", 3193, 3209, 3210, 3489, 3504], "ζ = 1/2": [36, 44, 53, 56, 68, 78, 86, 88, 92, 94, 94, 103, 105, 119, 119, "…", 3193, 3208, 3210, 3492, 3507]}, "(0, ζ, 0)": {"ζ = 0": [0, 0, 0, 42, 71, 76, 81, 83, 88, 100, 114, 121, 125, 126, 131, 136, 142, "…", 3193, 3209, 3210, 3486, 3490], "ζ = 1/4*": [22, 31, 42, 62, 68, 72, 80, 85, 92, 96, 105, 114, 123, 129, 131, "…", 3193, 3209, 3210, 3486, 3490], "ζ = 1/2": [36, 49, 51, 60, 65, 76, 86, 88, 92, 101, 106, 117, 119, 121, 131, "…", 3193, 3209, 3210, 3487, 3490]}, "(0, 0, ζ)": {"ζ = 0": [0, 0, 0, 42, 71, 76, 81, 83, 88, 101, 114, 121, 125, 126, 131, 136, 142, "…", 3193, 3193, 3209, 3210, 3486, 3492], "ζ = 1/4*": [17, 19, 42, 63, 66, 70, 75, 88, 91, 95, 105, 115, 127, 130, 135, "…", 3193, 3209, 3210, 3486, 3492], "ζ = 1/2": [29, 32, 46, 54, 67, 69, 86, 90, 94, 98, 106, 122, 126, 129, 134, "…", 3193, 3209, 3210, 3486, 3492]}}, "density_of_states": {"bin_width_cm-1": 200, "percent_of_modes": [16, 10, 8, 10, 10, 11, 10, 7, 5, 0, 0, 0, 0, 0, 0, 10, 1, 1]}, "mean_frequency_cm-1": 1105, "mean_frequency_by_element_cm-1": {"N": 707, "H": 1674, "Mn": 178, "C": 870, "O": 482}, "debye_temperature_of_the_mean_frequency_K": 2119, "widest_gap_cm-1": 1352, "branch_groups": [{"branches": 28, "range_cm-1": [0, 236], "kinetic_energy_percent": {"C": 42, "O": 36}}, {"branches": 4, "range_cm-1": [246, 293], "kinetic_energy_percent": {"O": 40, "C": 35, "H": 15}}, {"branches": 1, "range_cm-1": [304, 314], "kinetic_energy_percent": {"O": 77, "C": 11, "H": 11}}, {"branches": 3, "range_cm-1": [335, 358], "kinetic_energy_percent": {"O": 53, "C": 29}}, {"branches": 4, "range_cm-1": [371, 403], "kinetic_energy_percent": {"C": 58, "H": 19, "O": 15}}, {"branches": 1, "range_cm-1": [411, 413], "kinetic_energy_percent": {"C": 53, "O": 40}}, {"branches": 2, "range_cm-1": [429, 432], "kinetic_energy_percent": {"C": 60, "O": 21, "H": 17}}, {"branches": 1, "range_cm-1": [445, 448], "kinetic_energy_percent": {"C": 71, "H": 22}}, {"branches": 1, "range_cm-1": [455, 462], "kinetic_energy_percent": {"C": 60, "N": 24, "H": 16}}, {"branches": 1, "range_cm-1": [492, 497], "kinetic_energy_percent": {"O": 52, "C": 26, "H": 22}}, {"branches": 1, "range_cm-1": [525, 536], "kinetic_energy_percent": {"C": 55, "H": 31, "O": 14}}, {"branches": 1, "range_cm-1": [558, 562], "kinetic_energy_percent": {"C": 48, "O": 31, "H": 22}}, {"branches": 1, "range_cm-1": [575, 580], "kinetic_energy_percent": {"C": 53, "H": 32, "N": 14}}, {"branches": 3, "range_cm-1": [588, 595], "kinetic_energy_percent": {"C": 41, "O": 41, "H": 18}}, {"branches": 4, "range_cm-1": [632, 662], "kinetic_energy_percent": {"H": 45, "C": 41}}, {"branches": 1, "range_cm-1": [671, 675], "kinetic_energy_percent": {"C": 79, "H": 17}}, {"branches": 1, "range_cm-1": [686, 692], "kinetic_energy_percent": {"C": 84, "H": 13}}, {"branches": 8, "range_cm-1": [714, 767], "kinetic_energy_percent": {"C": 40, "H": 36, "O": 19}}, {"branches": 1, "range_cm-1": [785, 787], "kinetic_energy_percent": {"C": 72, "N": 17, "H": 11}}, {"branches": 5, "range_cm-1": [810, 856], "kinetic_energy_percent": {"H": 60, "C": 36}}, {"branches": 1, "range_cm-1": [865, 867], "kinetic_energy_percent": {"C": 59, "H": 41}}, {"branches": 1, "range_cm-1": [875, 892], "kinetic_energy_percent": {"H": 78, "C": 22}}, {"branches": 2, "range_cm-1": [906, 913], "kinetic_energy_percent": {"C": 40, "O": 36, "H": 24}}, {"branches": 1, "range_cm-1": [940, 948], "kinetic_energy_percent": {"H": 77, "C": 23}}, {"branches": 1, "range_cm-1": [961, 970], "kinetic_energy_percent": {"H": 76, "C": 24}}, {"branches": 11, "range_cm-1": [986, 1037], "kinetic_energy_percent": {"H": 51, "C": 38}}, {"branches": 4, "range_cm-1": [1059, 1080], "kinetic_energy_percent": {"C": 56, "H": 22, "O": 18}}, {"branches": 1, "range_cm-1": [1103, 1105], "kinetic_energy_percent": {"C": 50, "H": 39, "N": 11}}, {"branches": 1, "range_cm-1": [1118, 1119], "kinetic_energy_percent": {"H": 68, "C": 26}}, {"branches": 1, "range_cm-1": [1130, 1131], "kinetic_energy_percent": {"H": 77, "C": 22}}, {"branches": 1, "range_cm-1": [1154, 1155], "kinetic_energy_percent": {"H": 50, "C": 41}}, {"branches": 1, "range_cm-1": [1182, 1184], "kinetic_energy_percent": {"H": 86, "C": 12}}, {"branches": 1, "range_cm-1": [1216, 1225], "kinetic_energy_percent": {"C": 49, "H": 40, "O": 11}}, {"branches": 2, "range_cm-1": [1233, 1251], "kinetic_energy_percent": {"H": 63, "C": 32}}, {"branches": 2, "range_cm-1": [1264, 1270], "kinetic_energy_percent": {"H": 78, "C": 17}}, {"branches": 1, "range_cm-1": [1280, 1288], "kinetic_energy_percent": {"H": 53, "C": 29, "O": 18}}, {"branches": 1, "range_cm-1": [1296, 1297], "kinetic_energy_percent": {"C": 63, "H": 26, "N": 12}}, {"branches": 2, "range_cm-1": [1306, 1310], "kinetic_energy_percent": {"C": 72, "N": 15, "H": 13}}, {"branches": 1, "range_cm-1": [1323, 1325], "kinetic_energy_percent": {"H": 74, "C": 24}}, {"branches": 2, "range_cm-1": [1336, 1348], "kinetic_energy_percent": {"H": 63, "C": 27}}, {"branches": 3, "range_cm-1": [1358, 1368], "kinetic_energy_percent": {"C": 47, "H": 44}}, {"branches": 2, "range_cm-1": [1397, 1410], "kinetic_energy_percent": {"C": 63, "O": 30}}, {"branches": 3, "range_cm-1": [1442, 1452], "kinetic_energy_percent": {"C": 54, "H": 39}}, {"branches": 2, "range_cm-1": [1467, 1471], "kinetic_energy_percent": {"H": 87, "C": 11}}, {"branches": 1, "range_cm-1": [1517, 1518], "kinetic_energy_percent": {"C": 49, "H": 46}}, {"branches": 1, "range_cm-1": [1524, 1530], "kinetic_energy_percent": {"C": 62, "H": 36}}, {"branches": 1, "range_cm-1": [1548, 1549], "kinetic_energy_percent": {"C": 54, "H": 41}}, {"branches": 1, "range_cm-1": [1563, 1564], "kinetic_energy_percent": {"C": 70, "N": 15, "H": 14}}, {"branches": 4, "range_cm-1": [1591, 1627], "kinetic_energy_percent": {"C": 71, "H": 15, "O": 12}}, {"branches": 5, "range_cm-1": [1636, 1668], "kinetic_energy_percent": {"C": 58, "H": 36}}, {"branches": 4, "range_cm-1": [3020, 3053], "kinetic_energy_percent": {"H": 94}}, {"branches": 2, "range_cm-1": [3098, 3099], "kinetic_energy_percent": {"H": 90}}, {"branches": 4, "range_cm-1": [3169, 3178], "kinetic_energy_percent": {"H": 92}}, {"branches": 6, "range_cm-1": [3184, 3193], "kinetic_energy_percent": {"H": 92}}, {"branches": 2, "range_cm-1": [3208, 3210], "kinetic_energy_percent": {"H": 92}}, {"branches": 2, "range_cm-1": [3486, 3507], "kinetic_energy_percent": {"H": 94}}], "zero_point_energy_meV_per_atom": 205.5, "vibrational_free_energy_meV_per_atom": {"50 K": 205, "100 K": 204, "200 K": 199, "298 K": 190, "600 K": 145, "1000 K": 47}, "vibrational_entropy_J_per_K_mol_atoms": {"50 K": 1.1, "100 K": 3.2, "200 K": 6.8, "298 K": 10.0, "600 K": 18.8, "1000 K": 27.9}, "isochoric_heat_capacity_J_per_K_mol_atoms": {"50 K": 2.0, "100 K": 3.9, "200 K": 6.8, "298 K": 9.5, "600 K": 15.7, "1000 K": 19.6}, "isochoric_specific_heat_at_298_K_J_per_g_K": 1.03, "mean_on_site_force_constant_N_per_m": {"N": 620, "H": 233, "Mn": 135, "C": 802, "O": 453}, "rms_displacement_along_one_axis_at_298_K_Å": null, "rms_displacement_along_one_axis_at_0_K_Å": null, "rms_displacement_by_axis_at_298_K_Å": null}, "ground_state": {"method": "r²SCAN+rVV10", "program": "dft", "energy_above_hull_meV_per_atom": 194, "magnetic_order": "ferromagnetic", "kind_of_order_is_decided_in_this_method": false}, "notes_on_the_results": {"notes": ["The mode of 22 cm⁻¹ at q = (0, 1/2, 1/2) is within the calculation's noise of zero, and so might be imaginary.", "The zone's boundary is listed only where a wave doubles the cell. The softest mode there has 44% of its kinetic energy on C, 21% on Mn and 21% on O.", "A mode at Γ or on the zone's boundary is too soft, beside the calculation's noise, to be sure of its frequency or that it's real, so the displacements are unsettled and may be far off, and the sums at 50 to 200 K are less sure than the rest.", "The forces are those of its calculated ferromagnetic order at 0 K.", "The remaining notes are on the crystal's structure and ground state.", "Its volume ends 6% smaller than in the measured structure from which it began. The calculation leaves out thermal and zero-point expansion.", "The magnetic order is undecided, since the lowest states are too close to rank with confidence.", "The gap depends on the order: in r²SCAN+rVV10 and on the same k-points, another state, with opposed spins and no net moment, has a gap that is 0.07 eV wider."]}, "run_times": {"this_property": ["r²SCAN+rVV10 single point, 703 runs (spin-polarised): from 35 s (51 atoms, 128 k-points) to 8.6 min (102 atoms, 64 k-points) on 16 vCPUs, summing to 28 h.", "PBEsol+U single point (51 atoms, 24 k-points, spin-polarised): 7 s on 16 vCPUs (AMD EPYC).", "PBEsol+U relaxation, 2 runs (51 atoms, spin-polarised): 27 s (24 k-points, 15 steps) and 2.1 min (84 k-points, 2 steps) on 16 vCPUs.", "PBEsol+U single point with band energies, 2 runs (51 atoms, 84 k-points, spin-polarised): 47 s (bands at 83 k-points) and 1.7 min (bands at 116 k-points) on 16 vCPUs.", "PBEsol+U DFPT permittivity and Born charges with their ground state (51 atoms, 60 k-points, further k-points of its own for the field's response, spin-polarised): 3.0 min on 16 vCPUs (AMD EPYC).", "A run, 3 runs: 2 to 21 s each on 4 vCPUs (AMD EPYC), summing to 29 s.", "Together these used 445 vCPU-hours."]}}